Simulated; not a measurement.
{"formula": "Y2ScMg", "space_group": "P4mm", "property": "a calculation that gave no result", "of": {"calculation": "magnetocrystalline anisotropy", "settings": {"functional": "r2SCAN", "self-consistent": false}}, "method": {"name": "magnetocrystalline anisotropy, for the crystal as relaxed in r²SCAN", "program": "dft"}, "notes": ["The remaining notes are on the crystal's structure and ground state.", "r²SCAN can give a metal moments that are too large, or that the real one lacks, and can choose the wrong order."], "structure": {"cell": {"a": 3.638, "c": 8.628}, "sites": [["Y", "1a", 0, 0, 0], ["Y", "1b", 0.5, 0.5, 0.2865], ["Sc", "1a", 0, 0, 0.5449], ["Mg", "1b", 0.5, 0.5, 0.7527]], "relaxed_in": "r²SCAN", "starting_structure": "a calculated one from the Alexandria database"}, "ground_state": {"method": "r²SCAN", "program": "dft", "energy_above_hull_meV_per_atom": 53, "magnetic_order": "ferrimagnetic"}, "notes_on_the_results": {"notes": ["The anisotropy is not settled, since the spins' response to spin–orbit coupling could not be solved."]}, "run_times": {"this_calculation": ["r²SCAN single point with force-theorem magnetic anisotropy, stopped by an error (4 atoms, 432 k-points, spin-polarised): 1.8 min on 16 vCPUs (Intel Xeon)."]}}